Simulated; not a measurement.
{"formula": "CsGaMo2O8", "space_group": "P-3m1", "property": "refractive index and optical absorption", "method": {"name": "r²SCAN by independent particles, moved to HSE06's gap, without excitons, local fields, phonons or spin–orbit coupling", "program": "dft", "known_error": "In our tests on 54 crystals with direct gaps over 1.2 eV, it missed the refractive index measured below the gap by 3% on average, while Abbe numbers were about a quarter too high, and absorption near the edge was often only half the measured."}, "notes": ["The onsets share the error of HSE06's gap. In our tests on 35 oxides of early transition metals to which it gave over 4 eV, HSE06's gap was always wider than the measured one, mostly an edge of absorption, by 1.0 eV on average.", "The remaining notes are on the crystal's structure and ground state.", "In a wide-gap oxide of Ti, V, Nb, Ta, Mo or W, the gap in r²SCAN is typically 0 to 15% below the measured edge of absorption, by our tests."], "values": {"refractive_index_at_long_wavelengths": 1.81, "electronic_permittivity": 3.28, "refractive_index_at_589_nm": 1.85, "refractive_index_at_589_nm_by_polarisation": {"across c": 1.84, "along c": 1.86}, "birefringence_at_long_wavelengths": 0.024, "birefringence_at_589_nm": 0.025, "abbe_number": 32, "onset_of_direct_absorption_at_1_per_μm_eV": 5.78, "onset_above_band_gap_eV": 0.22, "onset_of_direct_absorption_at_10_per_μm_eV": 5.85, "direct_absorption_at_589_nm_per_μm": 0, "efficiency_of_an_ideal_solar_cell_0.5_μm_thick_by_direct_absorption_percent": 0.0}, "structure": {"cell": {"a": 5.665, "c": 8.052}, "sites": [["Cs", "1a", 0, 0, 0], ["Ga", "1b", 0, 0, 0.5], ["Mo", "2d", "1/3", "2/3", 0.29], ["O", "2d", "1/3", "2/3", 0.0761], ["O", "6i", 0.1608, 0.8392, 0.3569]], "relaxed_in": "r²SCAN", "starting_structure": "a calculated one from the Open Quantum Materials Database"}, "ground_state": {"method": "r²SCAN", "program": "dft", "energy_above_hull_meV_per_atom": 0, "magnetic_order": "none"}, "notes_on_the_results": {"notes": ["Every transition is moved up by 1.08 eV, which makes the least direct gap 5.63 eV, as in HSE06. The band gap in HSE06 is 5.57 eV, and without phonons nothing is absorbed between the two.", "The transition across r²SCAN's least direct gap, at M, is forbidden or nearly so: its Kane energy 2|p|²/m is under 0.01 eV. The first transition at that point whose mean Kane energy is 1 eV or more lies 0.31 eV higher.", "The polarisations' onsets lie close together: their spread, from where one reaches 1 per μm to where all do, is 0.04 eV.", "Up to 13 eV, the mean ε₂, smoothed by 0.1 eV, has 5 peaks, of which the lowest in energy and the most prominent are 5.2 at 6.4 eV, 4.2 at 8.6 eV, 3.4 at 10.4 eV and 4.6 at 11.2 eV."]}, "run_times": {"this_property": ["HSE06 single point with band energies (12 atoms, 36 k-points, bands at 3 k-points): 9 s on 16 vCPUs (AMD EPYC).", "r²SCAN single point with independent-particle optics (12 atoms, 100 k-points, 104 bands, k·p interpolation between the k-points): 69 s on 4 vCPUs (Intel Xeon).", "r²SCAN single point with independent-particle optics (12 atoms, 100 k-points, 1 k-point for the optics, 37 empty bands): 23 s on 4 vCPUs (Intel Xeon).", "Together these used 8.5 vCPU-minutes."]}}